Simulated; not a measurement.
{"formula": "TlGaSb2O8", "space_group": "Cmmm", "property": "Bader charges", "method": {"name": "r²SCAN, with Bader's analysis of the density", "program": "our DFT code", "known_error": "In our tests on over 100 crystals, our DFT code's and VASP's mean charges of an element differed by 0.01 e in the median, and by about 0.3 e at most, in perchlorates, where our DFT code's match a calculation with all the electrons."}, "notes": ["A Bader charge is not an oxidation state: in a salt it's usually smaller, and in an alloy it also counts how the atoms share the space.", "Our own script averages the atoms' charges, and gives any maximum of the density on a bond between two like atoms of a non-metal or metalloid to those atoms.", "The values leave out spin–orbit coupling."], "structure": {"cell": {"a": 6.543, "b": 6.957, "c": 6.303}, "sites": [["Tl", "2a", 0, 0, 0], ["Ga", "2d", 0, 0, 0.5], ["Sb", "4l", 0, 0.5, 0.2575], ["O", "4i", 0, 0.3247, 0], ["O", "4j", 0, 0.3082, 0.5], ["O", "8o", 0.2015, 0, 0.2739]], "relaxed_in": "r²SCAN", "starting_structure": "a calculated one from the Alexandria database"}, "values": {"mean_charges_e": {"Tl": 1.76, "Ga": 2.07, "Sb": 3.06, "O": -1.24}, "mean_basin_volumes_Å3": {"Tl": 14.4, "Ga": 7.2, "Sb": 9.3, "O": 12.9}}, "ground_state": {"method": "r²SCAN", "program": "our DFT code", "energy_above_hull_meV_per_atom": 50, "magnetic_order": "none"}, "notes_on_the_results": {"notes": ["The remaining notes are on the crystal's structure and ground state.", "At its size, the gap in r²SCAN is typically 20 to 40% too narrow, by our tests, and can be under half the real one."]}, "run_times": {"this_property": ["Our DFT code, r²SCAN single point with Bader charges (12 atoms, 256 k-points): 26 s on 4 vCPUs (Intel Xeon)."]}}